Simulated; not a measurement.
{"material": "amorphous C₅₆H₄₄ at 1.587 g/cm³", "family": "covalent amorphous films", "design": {"base": "C", "second": "H", "second_percent": 44, "third": null, "third_percent": 0, "fourth": null, "fourth_percent": 0, "packing": 66}, "nominal_atomic_percent": {"C": 56.0, "H": 44.0}, "method": "One cell of this glass, which learned potentials quenched from the melt and DFT then relaxed. One cell's values scatter about the glass's. Springs hindered gas molecules from forming while it was hot, and where there is Si they also hinder any O from bonding to C or H. The density is an input. So fast a quench leaves far more dangling bonds than a real film has, and the composition may really crystallise or unmix. VASP then calculated the cells in r²SCAN+rVV10 at one k-point, without spin. A cell counts as relaxed if no force is over 0.15 eV/Å. A learned potential proposes how the ions follow a strain or a field, and directions in which it slides are pinned. That can leave one cell's modulus a fifth too high. The moduli are Voigt's averages, an upper bound. Neighbours are counted within 0.4 Å of the sum of their covalent radii but not across four-membered rings, and their means are over the atoms other than hydrogen. The mean bond length averages each kind of bond's median, and leaves out bonds to hydrogen. The formation energy is from the elements' crystals and molecules, whose runs had their own cutoff and k-meshes, with no correction. The electrons' responses are plain r²SCAN's. The spectrum is of independent electrons on a finer mesh, with the empty bands raised by HSE06's shift. The index is at 633 nm, from ε∞ in a finite field, with that spectrum's dispersion. A defect's absorption can pull a cell's index below √ε∞.", "check_against_measurements": {"summary": "Against measurements on deposited films, at their measured densities, this method's mean error, and its root-mean-square error in a change, were: Young's modulus 15% high and 31% (9 cases, and 4 with no value); index 31% high and 76% (10 cases, and 7 with no value); dielectric constant κ 4% low and 23% (13 cases, and 1 with no value). Over amorphous materials of all sorts, they were 1% high and 2% for 50 bond lengths, and 1% high and 13% for 53 coordination numbers. The index did no better than predicting no change. No formation energy or thermal conductivity was compared.", "properties": {"Young's modulus": {"bar": "missed, with an error in a change of 31%, against a bar of 22% and 143% for predicting no change", "least_change_taken_as_resolved": "37%"}, "dielectric constant κ": {"bar": "missed, with an error in a change of 23%, against a bar of 15% and 40% for predicting no change", "least_change_taken_as_resolved": "27%"}, "mean bond length": {"bar": "missed, with an error in a change of 2.7% among films, against a bar of 2% and 22% for predicting no change", "least_change_taken_as_resolved": "4%"}, "mean coordination number": {"bar": "missed, with an error in a change of 13% (15% among films), against a bar of 10% and 69% for predicting no change", "least_change_taken_as_resolved": "17%"}}, "failed": {"refractive index": "an error in a change of 76%, against a bar of 3.5% and 18% for predicting no change"}}, "atoms_in_the_cell": {"C": 81, "H": 64}, "density_g_per_cm3": 1.587, "youngs_modulus_gpa": 64.717, "mean_coordination": 3.259, "mean_bond_length_angstrom": 1.454, "formation_energy_ev_per_atom": 0.121, "pressure_gpa": 3.214, "bulk_modulus_gpa": 54.505, "shear_modulus_gpa": 24.851, "hse06_gap_between_levels_at_gamma_ev": 0.436, "failures": ["It gave no response to a field. Its gap in r²SCAN is under 0.25 eV, which is too narrow for a finite field."], "structure_from_the_learned_potential": {"cubic_cell_side_angstrom": 10.277, "positions_angstrom": {"C": [[3.104, 8.633, 4.777], [8.23, 5.024, 3.434], [1.482, 3.388, 9.041], [3.322, 8.308, 8.482], [7.307, 1.327, 9.417], [9.275, 5.932, 5.941], [5.311, 2.108, 1.371], [2.369, 4.469, 3.119], [6.395, 4.416, 8.896], [6.5, 1.489, 4.835], [9.302, 9.203, 10.275], [4.639, 8.646, 2.862], [2.639, 9.274, 0.31], [8.821, 1.363, 3.25], [3.552, 4.583, 8.729], [3.817, 7.955, 3.654], [3.578, 8.504, 6.163], [4.408, 5.331, 7.829], [8.314, 0.161, 3.747], [5.446, 8.159, 1.709], [3.952, 2.093, 1.209], [4.093, 1.468, 7.844], [6.963, 2.676, 4.253], [5.459, 1.149, 5.789], [6.585, 9.525, 5.274], [2.019, 2.594, 10.031], [4.135, 3.814, 9.765], [9.228, 6.914, 4.766], [0.824, 0.387, 9.225], [0.52, 6.773, 8.868], [8.959, 6.283, 3.416], [6.946, 5.068, 4.021], [2.529, 6.436, 1.337], [3.083, 8.11, 9.936], [9.198, 2.827, 6.44], [2.228, 4.375, 8.408], [10.063, 3.867, 2.252], [2.108, 2.283, 6.07], [9.926, 9.27, 1.374], [1.934, 9.213, 4.498], [9.229, 9.662, 7.865], [5.485, 10.059, 5.985], [4.599, 9.173, 6.719], [4.935, 6.915, 0.975], [9.81, 5.734, 9.166], [7.494, 2.411, 0.211], [1.196, 3.489, 2.727], [0.024, 4.931, 5.62], [9.354, 8.478, 2.491], [3.408, 6.554, 3.606], [8.198, 2.606, 3.501], [5.806, 5.047, 7.855], [8.792, 5.338, 8.39], [5.55, 3.762, 9.89], [4.561, 2.06, 6.545], [8.372, 8.119, 4.662], [7.848, 4.37, 9.033], [8.345, 3.442, 9.865], [3.338, 2.875, 0.209], [3.481, 7.059, 0.601], [1.336, 2.536, 3.86], [3.079, 7.451, 7.157], [8.778, 9.047, 3.625], [7.184, 0.296, 4.551], [1.082, 2.765, 5.16], [8.826, 3.828, 3.098], [6.321, 3.923, 4.409], [1.006, 9.736, 5.519], [6.112, 2.869, 0.509], [8.065, 8.385, 10.056], [2.762, 5.849, 2.649], [1.962, 0.056, 10.051], [7.202, 8.304, 5.367], [4.752, 8.798, 8.168], [9.26, 7.062, 2.348], [3.388, 2.395, 5.707], [9.849, 9.841, 9.219], [8.596, 6.053, 7.095], [1.34, 1.301, 0.137], [10.274, 3.596, 5.745], [4.066, 6.345, 6.994]], "H": [[3.616, 2.756, 4.713], [9.584, 8.745, 7.396], [0.216, 9.013, 5.697], [7.752, 7.873, 0.675], [9.506, 2.51, 7.439], [6.479, 6.033, 4.176], [4.791, 9.69, 3.127], [1.526, 6.402, 9.022], [8.22, 7.63, 9.286], [8.965, 1.924, 5.883], [9.476, 0.202, 7.194], [3.249, 3.852, 2.901], [1.806, 4.876, 7.55], [6.872, 1.752, 8.515], [4.899, 1.26, 8.534], [0.411, 7.616, 9.546], [2.38, 4.541, 4.204], [7.92, 6.894, 7.178], [8.289, 3.412, 6.553], [10.118, 4.839, 1.775], [8.146, 9.587, 7.901], [3.453, 6.077, 4.585], [2.889, 9.328, 1.367], [6.791, 7.531, 5.996], [5.478, 7.988, 8.306], [7.226, 8.996, 9.728], [2.098, 1.781, 3.695], [5.543, 8.984, 0.999], [1.516, 9.909, 6.462], [4.864, 6.603, 6.307], [5.116, 2.982, 6.754], [10.264, 7.278, 4.681], [5.539, 6.771, 0.077], [5.785, 1.442, 2.082], [0.42, 7.147, 7.858], [7.964, 1.954, 1.08], [3.538, 0.557, 7.654], [6.665, 0.533, 9.79], [2.04, 7.185, 7.008], [6.419, 5.465, 7.071], [0.847, 5.343, 5.044], [0.982, 0.865, 8.263], [0.686, 8.94, 1.272], [6.461, 7.971, 2.075], [0.507, 3.168, 8.642], [5.352, 3.977, 4.883], [3.346, 1.414, 1.796], [1.837, 1.982, 7.067], [9.872, 3.156, 1.453], [0.516, 0.373, 5.198], [2.694, 9.177, 8.273], [1.5, 6.48, 1.0], [9.768, 1.395, 2.739], [0.696, 1.343, 1.012], [9.997, 0.029, 1.681], [9.891, 5.284, 10.149], [1.601, 9.22, 3.464], [5.065, 6.028, 1.596], [9.411, 3.328, 9.96], [3.413, 2.149, 8.313], [9.255, 6.654, 1.346], [5.054, 9.62, 8.806], [1.602, 2.985, 1.862], [8.273, 0.921, 9.173]]}}, "structure_relaxed_by_dft": {"cubic_cell_side_angstrom": 10.277, "positions_angstrom": {"C": [[3.154, 8.597, 4.786], [8.235, 5.061, 3.39], [1.488, 3.382, 9.05], [3.316, 8.339, 8.504], [7.264, 1.256, 9.41], [9.29, 5.915, 5.911], [5.316, 2.05, 1.376], [2.417, 4.425, 3.108], [6.411, 4.386, 8.91], [6.512, 1.53, 4.86], [9.273, 9.168, 10.201], [4.702, 8.603, 2.872], [2.573, 9.245, 0.378], [8.852, 1.399, 3.286], [3.567, 4.572, 8.764], [3.883, 7.913, 3.674], [3.618, 8.507, 6.185], [4.424, 5.326, 7.867], [8.334, 0.196, 3.79], [5.489, 8.131, 1.695], [3.954, 2.036, 1.219], [4.076, 1.52, 7.872], [6.97, 2.717, 4.257], [5.471, 1.184, 5.821], [6.611, 9.562, 5.32], [2.009, 2.583, 10.045], [4.143, 3.796, 9.803], [9.245, 6.923, 4.748], [0.801, 0.4, 9.244], [0.526, 6.726, 8.899], [8.966, 6.322, 3.367], [6.947, 5.107, 3.984], [2.525, 6.466, 1.397], [3.055, 8.113, 9.969], [9.206, 2.816, 6.437], [2.248, 4.363, 8.417], [10.1, 3.922, 2.259], [2.097, 2.26, 6.07], [9.677, 9.456, 1.344], [1.978, 9.17, 4.493], [9.273, 9.637, 7.796], [5.509, 10.087, 6.031], [4.612, 9.205, 6.756], [4.949, 6.904, 0.938], [9.813, 5.681, 9.174], [7.494, 2.343, 0.195], [1.223, 3.47, 2.721], [0.035, 4.913, 5.582], [9.337, 8.552, 2.475], [3.468, 6.51, 3.633], [8.216, 2.644, 3.508], [5.822, 5.026, 7.874], [8.807, 5.278, 8.375], [5.563, 3.735, 9.92], [4.555, 2.094, 6.565], [8.423, 8.162, 4.705], [7.864, 4.307, 9.017], [8.361, 3.348, 9.818], [3.339, 2.839, 0.227], [3.475, 7.059, 0.631], [1.344, 2.498, 3.847], [3.099, 7.47, 7.188], [8.819, 9.099, 3.664], [7.205, 0.34, 4.596], [1.084, 2.728, 5.152], [8.842, 3.859, 3.086], [6.323, 3.963, 4.396], [1.054, 9.698, 5.515], [6.123, 2.821, 0.517], [8.053, 8.345, 9.929], [2.787, 5.829, 2.68], [1.875, 0.038, 10.155], [7.246, 8.342, 5.403], [4.745, 8.851, 8.218], [9.23, 7.129, 2.306], [3.385, 2.408, 5.707], [9.855, 9.814, 9.168], [8.606, 6.0, 7.077], [1.258, 1.33, 0.162], [0.006, 3.577, 5.729], [4.087, 6.349, 7.041]], "H": [[3.611, 2.797, 4.721], [9.555, 8.673, 7.364], [0.264, 8.971, 5.702], [7.671, 7.873, 0.548], [9.513, 2.516, 7.444], [6.464, 6.072, 4.114], [4.866, 9.647, 3.144], [1.538, 6.361, 9.059], [8.257, 7.56, 9.2], [8.969, 1.896, 5.898], [9.599, 0.142, 7.114], [3.292, 3.814, 2.833], [1.841, 4.848, 7.538], [6.808, 1.702, 8.523], [4.875, 1.355, 8.585], [0.401, 7.558, 9.597], [2.454, 4.464, 4.195], [7.914, 6.832, 7.175], [8.295, 3.407, 6.541], [10.192, 4.935, 1.874], [8.18, 9.646, 7.801], [3.547, 6.021, 4.609], [2.819, 9.285, 1.44], [6.823, 7.553, 6.011], [5.484, 8.051, 8.37], [7.25, 8.955, 9.508], [2.09, 1.719, 3.677], [5.577, 8.975, 0.997], [1.572, 9.883, 6.459], [4.885, 6.6, 6.345], [5.1, 3.029, 6.761], [0.021, 7.251, 4.67], [5.521, 6.786, 0.009], [5.794, 1.378, 2.086], [0.432, 7.117, 7.889], [7.977, 1.895, 1.068], [3.537, 0.592, 7.701], [6.609, 0.474, 9.801], [2.057, 7.201, 7.021], [6.424, 5.444, 7.077], [0.858, 5.322, 4.995], [1.069, 0.827, 8.279], [0.486, 9.636, 1.359], [6.515, 7.93, 2.041], [0.519, 3.152, 8.634], [5.342, 4.021, 4.854], [3.348, 1.355, 1.81], [1.833, 1.979, 7.078], [9.891, 3.295, 1.388], [0.553, 0.335, 5.195], [2.679, 9.203, 8.29], [1.482, 6.554, 1.099], [9.818, 1.416, 2.803], [0.581, 1.423, 1.01], [9.22, 0.146, 1.566], [9.858, 5.245, 10.168], [1.637, 9.157, 3.457], [5.103, 5.997, 1.529], [9.426, 3.182, 9.87], [3.371, 2.206, 8.3], [9.124, 6.742, 1.297], [5.019, 9.689, 8.855], [1.603, 2.963, 1.845], [8.215, 0.832, 9.132]]}}, "run_times": ["melt and quenches on learned NEPs in LAMMPS, and an anneal on PET-MAD-S 1.6, 6 runs (145 to 146 atoms): 10,347 to 11,283 s each on 4 vCPUs (AMD EPYC).", "r²SCAN+rVV10 relaxation in VASP, 6 runs (145 to 146 atoms): 604 to 2,866 s each on 16 vCPUs (AMD EPYC).", "r²SCAN response to a field in VASP, with no result, 3 runs: 56 to 76 s each on 16 vCPUs (AMD EPYC, Intel Xeon).", "r²SCAN+rVV10 elastic constants in VASP, 6 runs (145 to 146 atoms): 811 to 1,152 s each on 16 vCPUs (AMD EPYC).", "HSE06 levels in VASP, 4 runs (145 to 146 atoms): 75 to 503 s each on 16 vCPUs (AMD EPYC).", "r²SCAN optical spectrum in VASP, 4 runs (145 to 146 atoms): 365 to 420 s each on 16 vCPUs (AMD EPYC).", "r²SCAN response to a field in VASP (146 atoms): 817 s on 16 vCPUs (AMD EPYC).", "r²SCAN+rVV10 force constants in VASP (146 atoms): 569 s on 16 vCPUs (AMD EPYC)."]}